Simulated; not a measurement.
{"material": "amorphous Zr₆₀La₄₀ oxynitride with 30% N", "nominal_atomic_percent": {"La": 15.59, "N": 18.31, "O": 42.71, "Zr": 23.39}, "how_its_cells_were_made": "The learned potential PET-MAD-S 1.6 cooled 6 melts of about 100 atoms (starting temperature 3900 to 4300 K) at 85 to 95 K/ps, with its pressure corrected to DFT's, to 45% of their starting temperature, and then to 300 K in a few ps. VASP, in r²SCAN+rVV10 without spin, then relaxed each glass's atoms and volume at 0 K. Springs kept the hot anions from pairing. So fast a quench leaves more disorder than a real glass has, and the composition may really crystallise or unmix.", "cell": "Number 2 of 6. One cell's values scatter about the glass's.", "atoms_in_the_cell": {"La": 15, "N": 19, "O": 42, "Zr": 24}, "structure": {"method": "A learned potential's quench, last relaxed in r²SCAN+rVV10 by our DFT code.", "cubic_cell_side_angstrom": 11.54, "positions_angstrom": {"La": [[4.13, 0.67, 7.07], [0.31, 0.34, 9.3], [3.19, 2.46, 10.55], [11.1, 5.54, 9.09], [1.5, 2.81, 5.76], [8.51, 8.04, 11.02], [11.08, 10.96, 5.36], [3.52, 10.08, 4.11], [3.96, 1.88, 3.0], [9.65, 2.51, 7.15], [2.15, 4.83, 2.11], [0.48, 7.98, 3.25], [9.87, 10.68, 1.79], [5.52, 10.88, 9.95], [6.79, 4.04, 4.92]], "N": [[8.54, 6.06, 1.04], [5.82, 7.09, 0.46], [0.82, 9.05, 7.76], [8.57, 0.81, 5.97], [9.88, 6.74, 7.15], [8.41, 5.82, 9.57], [6.4, 4.14, 7.62], [5.89, 10.47, 7.51], [2.92, 11.52, 9.39], [9.56, 10.68, 8.82], [10.48, 7.81, 9.89], [9.23, 9.4, 6.36], [2.31, 9.39, 2.08], [3.34, 6.75, 7.72], [10.83, 0.69, 3.36], [6.45, 3.74, 11.03], [7.5, 10.59, 11.37], [9.06, 2.65, 9.98], [0.91, 10.12, 10.74]], "O": [[2.61, 3.47, 3.87], [7.39, 0.86, 8.77], [4.65, 10.04, 0.54], [10.39, 0.68, 11.45], [7.83, 0.04, 2.45], [2.79, 8.49, 11.01], [1.42, 6.54, 10.01], [3.85, 3.54, 1.1], [0.85, 2.49, 10.3], [0.89, 6.62, 5.37], [3.25, 9.81, 7.07], [3.17, 6.83, 3.03], [10.51, 8.57, 1.0], [2.95, 0.74, 5.01], [9.25, 3.38, 1.38], [7.86, 8.81, 2.22], [0.09, 3.53, 1.85], [5.3, 11.43, 3.04], [7.1, 10.19, 4.86], [5.01, 1.7, 9.32], [2.89, 0.98, 0.92], [8.15, 2.54, 3.79], [4.73, 5.23, 5.5], [5.23, 8.51, 2.8], [4.11, 8.13, 5.43], [3.36, 6.12, 0.43], [4.19, 4.88, 9.73], [5.7, 5.31, 2.62], [11.52, 4.29, 7.12], [8.75, 4.53, 6.15], [7.02, 6.98, 4.31], [3.29, 3.13, 7.36], [1.43, 9.32, 4.92], [10.91, 3.46, 4.79], [0.52, 6.48, 1.35], [10.3, 6.06, 3.63], [6.64, 7.37, 7.32], [0.09, 1.19, 6.97], [10.1, 9.31, 3.81], [4.48, 8.71, 9.27], [10.61, 4.74, 11.18], [5.71, 1.94, 4.89]], "Zr": [[2.53, 10.61, 0.48], [10.37, 8.71, 8.02], [6.68, 2.81, 9.21], [0.44, 8.12, 11.22], [3.88, 7.97, 1.28], [2.49, 9.61, 9.07], [5.05, 8.61, 7.32], [10.36, 5.38, 1.7], [8.37, 4.47, 11.11], [7.24, 0.72, 4.28], [2.0, 7.97, 6.42], [7.04, 6.92, 2.11], [5.17, 5.02, 0.46], [6.41, 10.23, 1.78], [10.12, 2.52, 3.22], [10.66, 5.5, 5.67], [3.36, 6.76, 9.84], [4.83, 6.73, 4.19], [4.37, 4.79, 7.52], [7.97, 10.85, 7.19], [8.35, 8.7, 4.67], [10.78, 2.7, 11.51], [7.93, 5.9, 7.65], [8.71, 0.34, 10.24]]}}, "density": {"method": "The volume that VASP's r²SCAN+rVV10 gave after the learned potential's quench.", "known_error": "It was 4% from the measured density (root mean square) in 45 oxide glasses and dense films.", "g_per_cm3": 5.63}, "thermal_conductivity": {"method": "Calculated by the harmonic theory of Allen and Feldman, in r²SCAN+rVV10 without spin, by our plane-wave PAW DFT code. That relaxed the cell's atoms again at its volume, to 0.003 eV/Å, and found its force constants by perturbation theory, at 500 eV and Γ. They were interpolated to 4×4×4 wavevectors, with the long-ranged forces of the Born charges. A mode's diffusivity sums its couplings to the others by the heat flux, and we gave that sum's delta function a Gaussian's standard deviation of 0.98 meV, which is four spacings of the lower half of the modes. The modes have Bose–Einstein statistics, and the structure is frozen at every temperature. Anharmonicity, the long free paths of sound waves, any electrons' heat and a film's interfaces are left out.", "known_error": "It usually reads low, and it failed its check on films. For about 55 bulk oxide glasses at room temperature, it gave a median 0.8 of the measured value, and 0.65 to 1.1 for eight in ten. About a quarter of those were measured as diffusivities, which we multiplied by our own heat capacities. For 19 oxide and nitride films the median was 0.8 too, but that range was 0.5 to 1.6, and it predicted the changes between one laboratory's films no better than assuming none. In–Zn and In–Ga–Zn oxides read 0.45 to 0.75, and no oxide of Hf or Zr could be checked. Other temperatures are nearly unchecked, and the cold values can be much lower still, as Si₃N₄'s was at 100 K.", "at_300_k_w_per_m_k": 0.805, "along_x_y_and_z_at_300_k_w_per_m_k": [0.778, 0.778, 0.858], "by_temperature_w_per_m_k": {"100 K": 0.424, "150 K": 0.577, "200 K": 0.683, "250 K": 0.755, "300 K": 0.805, "400 K": 0.865, "500 K": 0.897, "600 K": 0.916}}, "dielectric_response": {"method": "Perturbation theory in r²SCAN+rVV10 by our DFT code, on a shifted 2×2×2 mesh, with the ions' part from the harmonic modes at Γ. One soft mode can dominate that part in a cell.", "known_error": "These weren't themselves checked against measurements. In 356 oxide cells both constants were a median 2% above those of a method in VASP, whose static constant erred by about 25% against measured oxides. That one was 1.6 to 1.8 times too high for five of nine films with much La or Zr, and only 0.4 to 0.6 of the four highest measured constants, those of Nb₂O₅, SrTa₂O₆, LaLuO₃ and a bismuth borate.", "electronic_dielectric_constant": 5.29, "static_dielectric_constant": 22.8, "mean_born_charges_e": {"La": 4.19, "N": -3.25, "O": -2.69, "Zr": 4.66}}, "run_times": ["r²SCAN+rVV10 relaxation, perturbation theory with a field and Allen–Feldman sums in our DFT code (100 atoms): 755 s on 16 vCPUs (AMD EPYC)."]}